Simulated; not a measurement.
{"formula": "ZrMoCr4", "space_group": "F-43m", "property": "Bader charges", "method": {"name": "r²SCAN, with Bader's analysis of the density", "program": "our DFT code", "known_error": "In our tests on over 100 crystals, our DFT code's and VASP's mean charges of an element differed by 0.01 e in the median, and by about 0.3 e at most, in perchlorates, where our DFT code's match a calculation with all the electrons."}, "notes": ["A Bader charge is not an oxidation state: in a salt it's usually smaller, and in an alloy it also counts how the atoms share the space.", "Our own script averages the atoms' charges, and gives any maximum of the density on a bond between two like atoms of a non-metal or metalloid to those atoms.", "Electrons between the atoms, as in an electride, count as an atom's unless the density has a maximum there.", "The remaining notes are on the crystal's structure and ground state.", "r²SCAN puts the magnetic metals Cr, Fe and Co too low in energy beside many of their compounds, so one that has been made can seem unstable, most of all where that element is among its competing phases.", "r²SCAN can give a metal moments that are too large, or that the real one lacks, and can choose the wrong order."], "caution": "The crystal's structure or ground state is in some doubt; see the notes after the results.", "structure": {"cell": {"a": 6.97}, "sites": [["Zr", "4a", 0, 0, 0], ["Mo", "4c", 0.25, 0.25, 0.25], ["Cr", "16e", 0.6246, 0.6246, 0.6246]], "relaxed_in": "r²SCAN", "starting_structure": "a calculated one from the Alexandria database"}, "values": {"mean_charges_e": {"Zr": 1.41, "Mo": -0.23, "Cr": -0.3}, "mean_basin_volumes_Å3": {"Zr": 13.1, "Mo": 18.2, "Cr": 13.3}}, "ground_state": {"method": "r²SCAN", "program": "our DFT code", "energy_above_hull_meV_per_atom": 277, "magnetic_order": "antiferromagnetic", "kind_of_order_is_decided_in_this_method": false}, "notes_on_the_results": {"notes": ["The remaining notes are on the crystal's structure and ground state.", "The magnetic order is undecided, since the lowest states are too close to rank with confidence.", "In its magnetic order, a distortion strains the crystal by up to 1.1%, which is averaged out in the structure that is given."]}, "run_times": {"this_property": ["Our DFT code, r²SCAN single point with Bader charges (12 atoms, 500 k-points, spin-polarised): 54 s on 16 vCPUs (AMD EPYC)."]}}